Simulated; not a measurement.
{"formula": "Sr2MnInTe5", "space_group": "Cmc2_1", "property": "Bader charges", "method": {"name": "r²SCAN+rVV10, with Bader's analysis of the density", "program": "our DFT code", "known_error": "In our tests on over 100 crystals, our DFT code's and VASP's mean charges of an element differed by 0.01 e in the median, and by about 0.3 e at most, in perchlorates, where our DFT code's match a calculation with all the electrons."}, "notes": ["Sites are numbered by element in the order of the structure's list, and are given only where an element's atoms differ by 0.05 e or more.", "A Bader charge is not an oxidation state: in a salt it's usually smaller, and in an alloy it also counts how the atoms share the space.", "Our own script averages the atoms' charges, and gives any maximum of the density on a bond between two like atoms of a non-metal or metalloid to those atoms.", "Electrons between the atoms, as in an electride, count as an atom's unless the density has a maximum there.", "The values leave out spin–orbit coupling.", "The remaining notes are on the crystal's structure and ground state.", "r²SCAN+rVV10 can give a metal moments that are too large, or that the real one lacks, and can choose the wrong order."], "caution": "The crystal's structure or ground state is in some doubt; see the notes after the results.", "structure": {"cell": {"a": 4.342, "b": 20.203, "c": 13.694}, "sites": [["Sr", "4a", 0, 0.102, 0], ["Sr", "4a", 0, 0.1243, 0.3524], ["Mn", "4a", 0, 0.2365, 0.6144], ["In", "4a", 0, 0.4261, 0.2063], ["Te", "4a", 0, 0.0558, 0.5837], ["Te", "4a", 0, 0.2684, 0.9795], ["Te", "4a", 0, 0.2881, 0.2426], ["Te", "4a", 0, 0.3687, 0.6687], ["Te", "4a", 0, 0.4923, 0.38]], "relaxed_in": "r²SCAN+rVV10", "starting_structure": "a calculated one from the Alexandria database"}, "values": {"mean_charges_e": {"Sr": 1.49, "Mn": 0.97, "In": 0.81, "Te": -0.95}, "charges_of_unlike_sites_e": {"Te1": -0.78, "Te2": -0.98, "Te3": -0.69, "Te4": -1.25, "Te5": -1.04}, "mean_basin_volumes_Å3": {"Sr": 21.0, "Mn": 14.9, "In": 23.0, "Te": 44.1}}, "ground_state": {"method": "r²SCAN+rVV10", "program": "our DFT code", "energy_above_hull_meV_per_atom": 80, "magnetic_order": "ferromagnetic", "kind_of_order_is_decided_in_this_method": false}, "notes_on_the_results": {"notes": ["The remaining notes are on the crystal's structure and ground state.", "The magnetic order is undecided, since the lowest states are too close to rank with confidence."]}, "run_times": {"this_property": ["Our DFT code, r²SCAN+rVV10 single point with Bader charges (18 atoms, 144 k-points, spin-polarised): 1.9 min on 16 vCPUs (AMD EPYC)."]}}